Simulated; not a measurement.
{"material": "amorphous SiO₂/largely crystalline HfO₂ with an oxide layer of 50% Ce and 50% In", "family": "dipole layers between amorphous silica and largely crystalline hafnia", "design": {"dopant": "Ce", "codopant": "In", "share": 50}, "added_cations_1e14_per_cm2": {"Ce": 3.63, "In": 3.63}, "method": "Learned potentials made this structure. NEP89 quenched the two films, and PET-MAD relaxed them, and then, with every mass set to 25 u, melted the middle of the stack at 5000 K, held it at 3200 K for 4.5 ps, cooled it to 1400 K in 9 ps and then to 100 K, and relaxed it. r²SCAN at 500 eV (PAW, Γ point, dipole correction) then relaxed it for up to 12 steps, towards 0.12 eV/Å. Atoms tagged 0 stayed where the potentials put them, and those tagged 2 moved as one body. The undoped stacks' and crystalline oxides' values were calculated beforehand in the DFT code, with the same PAW files. A threshold shift is the vacuum step of a blank, which is the same stack with a layer of HfO₂, less this stack's.", "check_against_measurements": "This method missed its check: for six elements, differences between mean shifts were 0.32 V off, where 0.25 was allowed and predicting no change gives 0.44. That supports a large change's direction, and not its size. The other quantities are unchecked. No measured shift was compared for Ce. No measured shift was compared for In.", "limits": "There is no silicon channel, gate metal or fixed charge, and the layer was put at the interface by hand. The potentials have no explicit long-range electrostatics. PET-MAD's energies favour large dipoles more than r²SCAN's do, so it probably exaggerates differences between layers. The slab's free faces can set its gap. The melt's height is fixed by an assumed volume for each oxide, which the added thickness mostly repeats.", "note": "This is one small glass. Its step scatters from glass to glass by 0.6 to 1.2 V, depending on the layer, so only the mean of many is a prediction. A state's shares are as the DFT code divides it among the atoms, and another division would give other shares.", "zero_of_the_shifts": "The blank only adds HfO₂ to HfO₂, which should shift nothing, yet its vacuum step lies 0.26 ± 0.05 V from that of the stack with no layer, for an unknown cause. So the zero of these shifts is unsure by about that much, and those from the blank were mostly more negative than the measured ones.", "threshold_shift_of_all_cells_V": {"mean": -0.339, "standard_error": 0.061, "cells": 121, "mean_from_the_stack_with_no_layer": -0.083}, "r2SCAN": {"vacuum_step_hafnia_less_silica_eV": -1.592, "slab_gap_eV": 1.09, "highest_filled_state_shares": {"O": 0.95, "Si": 0.03, "Hf": 0.0, "In": 0.01, "Ce": 0.0}, "lowest_empty_state_shares": {"O": 0.02, "Si": 0.0, "Hf": 0.0, "In": 0.0, "Ce": 0.97}, "threshold_shift_V": 0.421, "largest_force_left_eV_per_angstrom": 0.802, "dopants": {"Ce": {"effective_coordination_number": 5.43, "oxygen_bond_angstrom": 2.263, "share_of_its_oxygens_on_Si": 0.38, "share_of_its_oxygens_on_Hf": 0.67}, "In": {"effective_coordination_number": 5.14, "oxygen_bond_angstrom": 2.149, "share_of_its_oxygens_on_Si": 0.29, "share_of_its_oxygens_on_Hf": 0.67}}, "Si_O_Si_bridges": 40, "oxygens_on_one_Si": 17, "O_O_bonds": 0}, "structure_from_the_learned_potentials": {"cell_angstrom": [10.5, 10.5, 29.0], "elements": "O O O O O Si Si O O O O O O O Si O O Si O O O Si Si Si Si O O Si O O O Si O Si O O O O O O O Si O O O Si O Si O O Si Si O O Si O Si O O Si Si O O O Si O Si O O Si O Si Hf Hf Hf Hf Hf O O O O Hf O O Hf O Hf Hf Hf O O O O Hf O Hf O O O O O O O O O O O O O O O Hf Hf O Hf O Hf O O O Hf O Hf O O O O Hf O Hf O Hf Hf Hf O O O O O O O O O Hf O O O O In O O Ce O O O In Ce Ce O O O O In In Ce O", "tags": "1110111100111110000111101000101100000110110110000100000100101100011000012121212121222121221112221112222122112112122122121111221111112122122122111111111111111111111111", "positions_angstrom": [[2.558, 6.244, 12.247], [2.166, 8.035, 10.522], [2.22, 4.733, 9.963], [6.349, 4.383, 5.665], [9.617, 8.615, 10.071], [3.036, 7.74, 11.872], [2.747, 4.764, 11.529], [2.878, 8.849, 13.021], [3.03, 7.819, 6.017], [0.044, 4.913, 8.396], [10.403, 0.5, 9.623], [5.224, 2.682, 15.055], [7.915, 0.552, 10.408], [6.426, 6.769, 9.541], [2.48, 3.293, 18.919], [4.617, 9.996, 6.186], [5.6, 1.878, 5.671], [1.66, 4.864, 8.452], [2.139, 3.711, 7.42], [4.573, 7.697, 11.291], [7.865, 3.424, 12.633], [6.094, 7.316, 11.058], [2.468, 9.062, 9.315], [7.954, 4.515, 5.93], [6.754, 9.956, 10.222], [3.749, 8.804, 8.366], [10.024, 2.492, 7.351], [2.183, 3.877, 5.799], [6.493, 3.003, 9.858], [4.959, 3.397, 7.745], [9.158, 8.383, 18.164], [6.931, 6.619, 13.813], [3.728, 3.622, 5.369], [8.817, 10.15, 6.066], [9.662, 0.844, 5.334], [1.021, 2.878, 5.203], [1.15, 9.013, 8.364], [7.192, 10.149, 16.347], [6.88, 9.188, 8.82], [2.187, 6.271, 7.857], [1.773, 3.802, 12.39], [3.895, 0.795, 10.781], [5.723, 0.973, 8.144], [7.613, 2.615, 16.47], [2.716, 10.467, 10.054], [6.803, 7.678, 8.216], [1.872, 5.429, 5.39], [10.202, 9.527, 8.848], [5.679, 7.827, 7.047], [6.983, 1.034, 18.993], [5.149, 3.364, 6.117], [10.038, 2.383, 5.723], [9.385, 9.998, 7.567], [8.171, 4.303, 7.545], [5.798, 0.552, 6.562], [4.047, 2.124, 9.87], [9.48, 3.697, 8.293], [8.848, 3.365, 5.183], [9.687, 1.519, 11.929], [4.233, 8.568, 6.852], [8.806, 2.218, 13.137], [9.231, 2.929, 9.71], [7.244, 10.468, 6.182], [8.555, 5.945, 5.413], [9.135, 7.288, 6.132], [5.325, 0.002, 10.646], [5.346, 2.39, 8.937], [8.223, 7.359, 7.491], [0.26, 7.228, 6.31], [1.817, 6.752, 6.345], [8.934, 8.699, 5.331], [9.312, 1.432, 10.339], [0.987, 1.305, 23.381], [5.239, 4.812, 19.564], [3.581, 3.055, 22.296], [4.927, 8.172, 19.699], [8.829, 6.555, 22.272], [1.332, 7.322, 16.776], [2.465, 4.804, 22.0], [9.127, 6.498, 20.111], [7.71, 4.806, 21.988], [8.051, 10.116, 18.173], [4.952, 3.059, 23.769], [7.394, 10.049, 23.806], [6.246, 1.303, 23.392], [3.501, 8.417, 18.249], [3.582, 6.557, 22.293], [1.402, 3.478, 14.265], [8.827, 10.055, 22.271], [2.138, 3.053, 23.817], [0.132, 5.126, 14.957], [2.039, 1.799, 18.292], [4.363, 6.534, 16.801], [6.246, 4.805, 23.389], [10.196, 3.055, 23.747], [0.991, 4.802, 23.382], [1.974, 1.607, 14.538], [9.383, 1.276, 18.119], [2.941, 9.776, 16.008], [4.991, 1.311, 21.81], [4.992, 8.305, 21.809], [7.395, 6.555, 23.803], [2.137, 6.555, 23.809], [4.0, 10.044, 20.172], [7.711, 8.304, 21.985], [10.238, 1.308, 21.791], [9.125, 3.025, 20.158], [1.11, 9.983, 19.237], [10.239, 8.309, 21.792], [2.886, 4.406, 15.219], [1.097, 6.737, 19.501], [6.248, 8.302, 23.387], [10.487, 4.857, 19.631], [7.394, 3.056, 23.805], [0.99, 8.306, 23.38], [6.285, 6.562, 19.762], [3.58, 10.058, 22.292], [4.95, 10.058, 23.764], [9.279, 4.448, 18.039], [2.136, 10.056, 23.813], [6.596, 1.238, 15.257], [3.646, 3.048, 20.153], [0.128, 1.318, 19.661], [9.148, 10.083, 20.171], [10.197, 6.556, 23.747], [4.951, 6.557, 23.769], [6.627, 4.728, 17.903], [10.417, 8.351, 19.698], [6.36, 8.708, 18.337], [7.809, 2.925, 18.581], [6.52, 6.184, 12.169], [3.153, 0.105, 14.052], [8.828, 3.056, 22.273], [2.801, 10.364, 17.914], [2.463, 1.307, 21.997], [10.239, 4.803, 21.794], [1.135, 3.133, 20.05], [2.466, 8.309, 21.999], [4.989, 4.81, 21.81], [0.055, 8.624, 13.844], [10.195, 10.061, 23.746], [7.71, 1.304, 21.994], [8.385, 7.272, 13.529], [2.573, 6.488, 17.951], [6.315, 3.203, 19.95], [4.296, 4.409, 11.671], [3.632, 1.042, 12.322], [5.08, 10.456, 14.695], [7.839, 6.599, 18.339], [8.592, 6.53, 16.334], [7.01, 8.685, 11.319], [4.828, 4.494, 15.941], [5.881, 7.63, 14.502], [7.88, 1.021, 13.753], [1.614, 4.617, 18.297], [10.394, 7.205, 15.364], [8.73, 4.442, 15.717], [5.145, 8.756, 16.225], [3.772, 6.44, 19.997], [9.82, 2.813, 14.257], [3.901, 4.077, 18.078], [4.55, 0.667, 17.758], [6.217, 3.952, 11.627], [5.08, 1.38, 19.681], [9.364, 8.892, 12.292], [6.837, 5.201, 14.594]]}, "structure_after_r2SCAN": {"cell_angstrom": [10.5, 10.5, 29.0], "elements": "O O O O O Si Si O O O O O O O Si O O Si O O O Si Si Si Si O O Si O O O Si O Si O O O O O O O Si O O O Si O Si O O Si Si O O Si O Si O O Si Si O O O Si O Si O O Si O Si Hf Hf Hf Hf Hf O O O O Hf O O Hf O Hf Hf Hf O O O O Hf O Hf O O O O O O O O O O O O O O O Hf Hf O Hf O Hf O O O Hf O Hf O O O O Hf O Hf O Hf Hf Hf O O O O O O O O O Hf O O O O In O O Ce O O O In Ce Ce O O O O In In Ce O", "tags": "1110111100111110000111101000101100000110110110000100000100101100011000012121212121222121221112221112222122112112122122121111221111112122122122111111111111111111111111", "positions_angstrom": [[2.464, 6.095, 12.224], [2.162, 7.713, 10.312], [2.229, 4.636, 9.954], [6.349, 4.383, 5.665], [9.627, 8.638, 10.092], [2.959, 7.541, 11.715], [2.674, 4.603, 11.542], [2.662, 8.74, 12.727], [3.03, 7.819, 6.017], [0.044, 4.913, 8.396], [10.439, 0.524, 9.495], [5.426, 2.36, 13.948], [7.94, 0.502, 10.406], [6.376, 6.722, 9.438], [2.338, 2.573, 18.282], [4.617, 9.996, 6.186], [5.6, 1.878, 5.671], [1.66, 4.864, 8.452], [2.139, 3.711, 7.42], [4.527, 7.525, 11.244], [7.913, 2.866, 12.907], [6.047, 7.2, 10.952], [2.451, 8.925, 9.293], [7.954, 4.515, 5.93], [6.735, 9.933, 10.216], [3.749, 8.804, 8.366], [10.024, 2.492, 7.351], [2.183, 3.877, 5.799], [6.259, 2.859, 10.12], [4.959, 3.397, 7.745], [9.245, 7.769, 17.3], [6.936, 6.292, 13.483], [3.728, 3.622, 5.369], [8.817, 10.15, 6.066], [9.662, 0.844, 5.334], [1.021, 2.878, 5.203], [1.15, 9.013, 8.364], [7.057, 9.604, 15.762], [6.892, 9.184, 8.817], [2.187, 6.271, 7.857], [1.664, 3.648, 12.376], [3.822, 0.71, 10.706], [5.723, 0.973, 8.144], [7.39, 1.962, 15.922], [2.652, 10.23, 10.199], [6.803, 7.678, 8.216], [1.872, 5.429, 5.39], [10.202, 9.527, 8.848], [5.679, 7.827, 7.047], [6.905, 0.342, 18.398], [5.149, 3.364, 6.117], [10.038, 2.383, 5.723], [9.385, 9.998, 7.567], [8.171, 4.303, 7.545], [5.798, 0.552, 6.562], [3.848, 1.964, 9.684], [9.48, 3.697, 8.293], [8.848, 3.365, 5.183], [9.894, 1.396, 11.772], [4.233, 8.568, 6.852], [9.002, 1.691, 13.072], [9.165, 2.905, 9.692], [7.244, 10.468, 6.182], [8.555, 5.945, 5.413], [9.135, 7.288, 6.132], [5.316, 0.001, 10.656], [5.258, 2.362, 8.96], [8.223, 7.359, 7.491], [0.26, 7.228, 6.31], [1.817, 6.752, 6.345], [8.934, 8.699, 5.331], [9.334, 1.388, 10.242], [0.834, 0.554, 22.717], [5.028, 4.066, 18.96], [3.429, 2.305, 21.632], [4.743, 7.379, 19.06], [8.677, 5.804, 21.609], [1.206, 6.804, 16.079], [2.312, 4.053, 21.336], [8.981, 5.843, 19.418], [7.557, 4.055, 21.324], [7.991, 9.449, 17.557], [4.8, 2.309, 23.106], [7.242, 9.299, 23.142], [6.094, 0.553, 22.728], [3.365, 7.652, 17.587], [3.43, 5.806, 21.629], [1.288, 3.266, 14.23], [8.675, 9.304, 21.608], [1.986, 2.302, 23.153], [-0.193, 4.754, 14.642], [1.891, 1.046, 17.744], [4.476, 5.867, 16.308], [6.094, 4.054, 22.726], [10.044, 2.304, 23.084], [0.838, 4.052, 22.719], [2.121, 1.505, 14.566], [9.292, 0.583, 17.483], [2.847, 9.23, 15.54], [4.839, 0.561, 21.147], [4.839, 7.555, 21.145], [7.243, 5.804, 23.14], [1.985, 5.805, 23.146], [3.815, 9.296, 19.491], [7.558, 7.554, 21.321], [10.086, 0.558, 21.127], [9.018, 2.284, 19.504], [0.974, 9.272, 18.723], [10.087, 7.558, 21.129], [2.591, 4.38, 15.3], [0.946, 5.98, 18.702], [6.096, 7.552, 22.724], [10.361, 4.163, 18.964], [7.242, 2.306, 23.142], [0.838, 7.555, 22.716], [6.099, 5.795, 19.206], [3.427, 9.308, 21.628], [4.798, 9.308, 23.1], [9.071, 3.806, 17.434], [1.984, 9.305, 23.15], [6.585, 0.712, 14.591], [3.512, 2.315, 19.509], [0.023, 0.65, 19.035], [8.949, 9.259, 19.482], [10.045, 5.806, 23.083], [4.798, 5.806, 23.105], [6.398, 3.993, 17.264], [10.314, 7.602, 19.018], [6.309, 8.007, 17.809], [7.655, 2.235, 17.99], [6.592, 6.011, 11.875], [3.039, -0.078, 13.81], [8.675, 2.305, 21.609], [2.672, 9.62, 17.486], [2.311, 0.557, 21.334], [10.086, 4.053, 21.131], [1.012, 2.457, 19.432], [2.313, 7.558, 21.336], [4.837, 4.059, 21.146], [-0.214, 8.631, 13.895], [10.042, 9.31, 23.082], [7.558, 0.554, 21.331], [8.469, 6.85, 13.383], [2.408, 5.696, 17.011], [6.177, 2.494, 19.35], [4.194, 4.244, 11.869], [3.556, 1.05, 12.23], [4.961, 10.088, 14.258], [7.565, 5.972, 17.788], [8.09, 5.978, 15.815], [6.94, 8.605, 11.277], [4.771, 3.928, 15.439], [5.882, 7.354, 14.062], [8.168, 0.292, 13.36], [1.436, 3.834, 17.592], [9.915, 6.906, 15.166], [8.487, 3.887, 15.173], [5.05, 8.333, 15.752], [3.604, 5.675, 19.376], [9.928, 2.179, 14.299], [3.755, 3.294, 17.446], [4.457, -0.08, 17.18], [6.017, 3.424, 12.105], [4.998, 0.642, 19.066], [9.24, 8.765, 12.267], [6.57, 4.79, 14.019]]}, "run_times": ["melt and quench of 2 cells with the learned potential PET-MAD, 64 runs (166 atoms): 2,064 to 6,425 s each on 4 vCPUs (AMD EPYC, Intel Xeon).", "r²SCAN relaxation, 127 runs (166 atoms): 439 to 4,465 s each on 16 vCPUs (AMD EPYC, Intel Xeon).", "HSE06 single point, 4 runs (166 atoms): 802 to 1,595 s each on 16 vCPUs (AMD EPYC, Intel Xeon).", "r²SCAN relaxation, with no result as it passed its time limit: 21,604 s on 16 vCPUs (AMD EPYC)."]}